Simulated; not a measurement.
{"formula": "Sr5Ca3", "space_group": "Cmmm", "property": "Bader charges", "method": {"name": "r²SCAN, with Bader's analysis of the density", "program": "our DFT code", "known_error": "In our tests on over 100 crystals, our DFT code's and VASP's mean charges of an element differed by 0.01 e in the median, and by about 0.3 e at most, in perchlorates, where our DFT code's match a calculation with all the electrons."}, "notes": ["Sites are numbered by element in the order of the structure's list, and are given only where an element's atoms differ by 0.05 e or more.", "A Bader charge is not an oxidation state: in a salt it's usually smaller, and in an alloy it also counts how the atoms share the space.", "Our own script averages the atoms' charges, and gives any maximum of the density on a bond between two like atoms of a non-metal or metalloid to those atoms.", "Electrons between the atoms, as in an electride, count as an atom's unless the density has a maximum there."], "caution": "The crystal's structure or ground state is in some doubt; see the notes after the results.", "structure": {"cell": {"a": 11.775, "b": 11.86, "c": 5.883}, "sites": [["Sr", "2a", 0, 0, 0], ["Sr", "4e", 0.25, 0.25, 0], ["Sr", "4h", 0.2551, 0, 0.5], ["Ca", "2b", 0.5, 0, 0], ["Ca", "4j", 0, 0.2534, 0.5]], "relaxed_in": "r²SCAN", "starting_structure": "a calculated one from the Alexandria database"}, "values": {"mean_charges_e": {"Sr": 0.57, "Ca": -0.95}, "charges_of_unlike_sites_e": {"Sr1": 0.22, "Sr2": 0.65, "Sr3": 0.66, "Ca1": -0.6, "Ca2": -1.13}, "mean_basin_volumes_Å3": {"Sr": 40.8, "Ca": 68.9}}, "ground_state": {"method": "r²SCAN", "program": "our DFT code", "energy_above_hull_meV_per_atom": 28, "magnetic_order": "ferromagnetic", "kind_of_order_is_decided_in_this_method": false}, "notes_on_the_results": {"notes": ["The remaining notes are on the crystal's structure and ground state.", "The magnetic order is undecided, since a rougher run with opposed spins, which are slight within the atomic spheres, ended near or below parallel spins and wasn't followed up. DFT often gives a metal weak moments that the real one lacks, so this one's may not be real."]}, "run_times": {"this_property": ["Our DFT code, r²SCAN single point with Bader charges (8 atoms, 216 k-points, spin-polarised): 40 s on 16 vCPUs (AMD EPYC)."]}}